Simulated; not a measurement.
{"formula": "Ti4Pt5Zn", "space_group": "P4/mmm", "property": "electric field gradients and quadrupole couplings", "method": {"name": "r²SCAN", "program": "dft", "known_error": "These runs use the DFT code's usual PAW data, as the ground state did."}, "notes": ["The gradients are for atoms at rest. Vzz is the tensor's principal value of largest size. A coupling is the size of eQVzz/h, for the isotope's tabulated quadrupole moment Q (Stone, IAEA, INDC(NDS)-0833, 2021). A site's number counts its element's sites in the structure's order.", "Spin–orbit coupling is left out, which can move the gradients at and beside Pt. In our tests it moved some heavy elements' by next to nothing, and Bi's in Bi₂Se₃ by over half.", "The gradients are those of the magnetic state, whose order, uneven filling of the orbitals or slight distortion can give a site a gradient or an asymmetry that the structure's symmetry forbids. Where it makes a site's atoms differ, the largest is given. An NQR line leaves out the hyperfine field of that order, which would split it.", "The remaining notes are on the crystal's structure and ground state.", "r²SCAN can give a metal moments that are too large, or that the real one lacks, and can choose the wrong order."], "caution": "Some of these results are doubtful; see the notes after them.", "values": {"sites": {"Ti1": {"Vzz_1e21_V_per_m2": 0.69, "asymmetry": 0.0, "isotope": "49Ti", "quadrupole_coupling_size_MHz": 4.09, "highest_NQR_line_MHz": 0.877}, "Ti2": {"Vzz_1e21_V_per_m2": -0.02}, "Pt1": {"Vzz_1e21_V_per_m2": -4.98, "asymmetry": 0.0, "Vzz_axis": "along c"}, "Pt2": {"Vzz_1e21_V_per_m2": -8.6, "asymmetry": 0.0, "Vzz_axis": "along c"}, "Pt3": {"Vzz_1e21_V_per_m2": 8.04, "asymmetry": 0.0, "Vzz_axis": "along c"}, "Zn": {"Vzz_1e21_V_per_m2": -0.55, "asymmetry": 0.0, "isotope": "67Zn", "quadrupole_coupling_size_MHz": 1.62, "highest_NQR_line_MHz": 0.486}}}, "structure": {"cell": {"a": 2.825, "c": 18.946}, "sites": [["Ti", "2g", 0, 0, 0.1022], ["Ti", "2g", 0, 0, 0.3061], ["Pt", "1c", 0.5, 0.5, 0], ["Pt", "2h", 0.5, 0.5, 0.2038], ["Pt", "2h", 0.5, 0.5, 0.4049], ["Zn", "1b", 0, 0, 0.5]], "relaxed_in": "r²SCAN", "starting_structure": "a calculated one from the Alexandria database"}, "ground_state": {"method": "r²SCAN", "program": "dft", "energy_above_hull_meV_per_atom": 27, "magnetic_order": "antiferromagnetic", "kind_of_order_is_decided_in_this_method": false}, "notes_on_the_results": {"notes": ["At Pt1, a coarser mesh of k-points changes the gradient by 9%.", "By Löwdin's projections in the DFT code, Pt1's d orbitals hold 8.91 electrons, and dxy + dx²−y² − (dxz + dyz)/2 − dz² is −0.02, with z along the axis of Vzz; Pt2's d orbitals hold 8.90 electrons, and dxy + dx²−y² − (dxz + dyz)/2 − dz² is −0.01, with z along the axis of Vzz; Pt3's d orbitals hold 9.08 electrons, and dxy + dx²−y² − (dxz + dyz)/2 − dz² is −0.05, with z along the axis of Vzz. These counts move charge from anions to cations, so they compare only between sites with like neighbours, and to about 0.03 electron. A positive imbalance makes Vzz more positive, but uneven p orbitals, which aren't counted, often outweigh it.", "The gradient at Pt1, Pt2 and Pt3 is what is left of large parts that cancel.", "At Ti1, Ti2 and Zn, a coarser mesh of k-points may change the gradient by up to a quarter, or by 0.04 × 10²¹ V/m² where it is small.", "We haven't compared a gradient at Pt1, Pt2 and Pt3 with measurement, so the known error doesn't cover it.", "At Ti2 the asymmetry comes out as 0.00, and 49Ti's coupling and highest NQR line as 0.113 and 0.024 MHz. Only Vzz is given as a value, and it shows only that the gradient is near zero, since in a metal so small a one may be mostly the k-mesh's noise.", "The remaining notes are on the crystal's structure and ground state.", "The magnetic order is undecided, since the lowest states are too close to rank with confidence."]}, "run_times": {"this_property": ["r²SCAN single point with electric field gradients (20 atoms, 648 k-points, spin-polarised): 2.4 min on 16 vCPUs (Intel Xeon).", "r²SCAN single point with electric field gradients on a coarser k-mesh as a check (20 atoms, 324 k-points, spin-polarised): 4.5 min on 4 vCPUs (Intel Xeon).", "r²SCAN single point (20 atoms, 338 k-points, spin-polarised): 43 s on 16 vCPUs (AMD EPYC).", "Together these used 67 vCPU-minutes."]}}